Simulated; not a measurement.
{"formula": "RbMgSbS3", "space_group": "P2_1/m", "property": "band gap", "method": {"name": "HSE06, without phonons or spin–orbit coupling, but for the values that name the coupling", "program": "dft", "known_error": "In our tests on 150 semiconductors to which it gave 1 to 4 eV, HSE06 missed the measured gap by 0.3 eV on average, and was up to about 1 eV too narrow in ionic ones."}, "notes": ["HSE06's band edges were sought on its k-mesh, at points where the ground state's bands lie at or near their edges, and where its own levels pointed to a narrower gap. So a place that symmetry doesn't fix is usually taken from those bands, and is only rough.", "The change that spin–orbit coupling makes to the gap is from HSE06 made self-consistent with it.", "In our tests on 16 gaps under 4 eV, HSE06 with the coupling was 0.2 eV narrower than measured on average, and it can be 1 eV narrower in an ionic crystal.", "Coordinates of k are in the reciprocal axes of the conventional cell."], "values": {"band_gap_eV": 2.39, "gap_type": "indirect", "valence_top_at": "near k = (0, 0.2, 0)", "conduction_bottom_at": "zone-boundary point k = (0.5, 0, 0)", "least_direct_gap_eV": 2.59, "least_direct_gap_at": "near k = (0.4, 0, 0.06)", "band_gap_with_spin_orbit_eV": 2.33, "least_direct_gap_with_spin_orbit_eV": 2.53}, "structure": {"cell": {"a": 9.208, "b": 4.039, "c": 9.681, "beta": 102.3}, "sites": [["Rb", "2e", 0.1678, 0.25, 0.2091], ["Mg", "2e", 0.1016, 0.25, 0.5971], ["Sb", "2e", 0.644, 0.25, 0.1386], ["S", "2e", 0.1575, 0.25, 0.8578], ["S", "2e", 0.5799, 0.25, 0.8812], ["S", "2e", 0.8273, 0.25, 0.5097]], "relaxed_in": "r²SCAN+rVV10", "starting_structure": "a calculated one from the Alexandria database"}, "ground_state": {"method": "r²SCAN+rVV10", "program": "dft", "energy_above_hull_meV_per_atom": 84, "band_gap_eV": 1.95, "band_gap_with_spin_orbit_eV": 1.89, "magnetic_order": "none"}, "run_times": {"this_property": ["HSE06 single point with band energies, 2 runs (12 atoms): 11 s (12 k-points, bands at 3 k-points) and 12 s (30 k-points, bands at 7 k-points) on 16 vCPUs (Intel Xeon).", "HSE06+SOC single point with band energies (12 atoms, 12 k-points, bands at 3 k-points): 97 s on 16 vCPUs (Intel Xeon).", "Together these used 32 vCPU-minutes."]}}